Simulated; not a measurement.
{"property": "XPS core-level shifts at a defect", "host": "wurtzite GaN", "formula": "GaN", "space_group": "P6_3mc", "defect": "Li on a site of Ga", "symbol": "Li_Ga(-2)", "charge": -2, "series": ["Core-level shifts of the host's atoms around a guest on a site of Ga in wurtzite GaN"], "method": "Every value is calculated by DFT, and not measured, in the plane-wave PAW program VASP 6.6.1. The cell has 156 sites, on a lattice from r²SCAN in our DFT code, with one mean-value k-point, a cutoff of 410 eV, a finer grid for the density than usual and the PAW files Ga_d_GW, Li_GW and N. The start is the lowest state of this charge in an earlier search of many sites, shapes and spins, in r²SCAN and HSE06. Its relaxation is in the meta-GGA r²SCAN, as a closed shell. That state's bonds, charges and core levels are used to choose at most three atoms, within 5.5 Å of the defect. On that structure, r²SCAN, the screened hybrid HSE06 and the GGA PBEsol give each one's binding energy as the difference of two total energies (ΔSCF), without and with a whole core hole. Its electron leaves the cell, the valence electrons relax, and the atoms and the other core electrons are held. The hole has no spin, and there is no spin–orbit coupling. Such an energy holds a constant of the PAW file, so only its shift is given, from a reference in the same supercell. Our own code aligns each cell with the perfect one by its far atoms' core levels, and takes out the potential of a charged defect's images, as Kumagai and Oba's point charges (Phys. Rev. B 89, 195205) in the crystal's calculated static permittivity. Bader charges are from critic2, with the smooth valence density summed in the whole density's basins, so they can differ from all-electron ones. The warm-ups start from neutral atoms' density, which in a charged cell draws a harmless warning from VASP's mixer (BRMIX).", "definitions": "A positive shift is to a higher binding energy. It's that between two peaks of one sample, with one Fermi level, in the limit of few defects. A defect that moves the Fermi level also moves all the peaks together, which isn't counted. A charged defect's own potential is counted, with no screening by free carriers or by a nearby defect of the other sign. The initial-state part is from the Kohn–Sham core level in the ground state, and the screening part is the rest, which is negative where the electrons screen the hole better than at the reference. The final state is the one that an SCF with a closed shell reached, and there are no satellites, widths or intensities. Few atoms lie beside a dilute defect, so a shift doesn't show that its peak could be seen. A small v is a vacancy.", "lab_check": "This method missed its lab check, whose mark was a mean miss of 25%. On 36 shifts of a host's atom with one or two known bonds changed, r²SCAN's mean miss was 0.63 eV, or 56% of the measured shifts' mean size (59% in HSE06 and 52% in PBEsol). Of the 34 that were measured at 0.3 eV or more, it gave 33 the right sign and 1 almost no shift, but it gave the smaller shift of Si–H in silicon the wrong sign. All are lines of O, C, Si, Ge or As, so no metal's line was checked, and none was measured at a lone defect in a bulk crystal. They are of the same bond at a surface, at an interface or in a film, where its strain, screening and charge differ. Our shift was too large in 13 of the 14 where our defect was charged (mostly O–H), and too small in 15 of the 22 where it was neutral. On 6 shifts between two forms of a guest, mostly in heavily doped or implanted samples, r²SCAN's mean miss was 2.55 eV (89%), with every sign right. Most of that miss is from two shifts in SiO₂ between forms of opposite charge, which it made about 2.5 times too large.", "known_error": "In our tests in r²SCAN, a cell about twice as large moved 35 shifts at 16 charged defects by a mean 0.02 eV (1.5% of their mean size) and at most 0.08, and 12 shifts at 6 neutral ones by a mean 0.04 eV (6%) and at most 0.15, at a deep defect in silicon. A cutoff of 600 eV with harder PAW files for the light elements moved 20 shifts by a mean 0.01 eV (0.7%). Like atoms' core levels in the perfect cells differ by up to 0.04 eV, and mostly by under 0.01, so a shift of under 0.1 eV means little. Searching 61 defects again, with three times the random moves, found a lower state at 7 of their 183 stable charges (4%).", "notes": ["Li's own line isn't given, as this defect is the reference for Li's other forms in this crystal."], "lines": [{"line": "N 1s", "atom": "N2", "which": "the N whose bonds the defect changes most, or one of several such, which is on or near a site of its own, 2.0 Å from the nearest part of the defect", "neighbours_in_r²SCAN": "3 Ga at 1.88 to 1.89 Å and 1 Li at 2.03 Å", "Bader_charge_in_r²SCAN_e": -1.65, "against": "the line of N in the perfect crystal", "shift_eV": {"r²SCAN": -1.76, "HSE06": -1.82, "PBEsol": -1.72}, "agreement_between_methods": "The three methods agree on the sign. They span 0.10 eV, or 6% of their mean size.", "parts_in_r²SCAN_eV": {"initial_state": -1.86, "screening": 0.1}, "alignment_and_images_included_in_r²SCAN_eV": -0.73, "reference_sites_in_r²SCAN": [{"neighbours": "4 Ga at 1.95 Å", "Bader_charge_e": -1.61}]}, {"line": "Ga 2p", "atom": "Ga12", "which": "of the Ga at and around the defect, the one with the largest initial-state shift, which is on or near a site of its own, 3.1 Å from the nearest part of the defect", "neighbours_in_r²SCAN": "4 N at 1.88 to 1.98 Å", "Bader_charge_in_r²SCAN_e": 1.61, "against": "the line of Ga in the perfect crystal", "shift_eV": {"r²SCAN": -0.96, "HSE06": -0.98, "PBEsol": -0.93}, "agreement_between_methods": "The three methods agree on the sign. They span 0.05 eV, or 5% of their mean size.", "parts_in_r²SCAN_eV": {"initial_state": -0.96, "screening": 0.0}, "alignment_and_images_included_in_r²SCAN_eV": -0.71, "reference_sites_in_r²SCAN": [{"neighbours": "4 N at 1.95 Å", "Bader_charge_e": 1.61}]}], "structure_in_r²SCAN": {"shape": "One Li lies on a 4-fold site of Ga, with 4 N at 2.03 to 2.04 Å.", "largest_force_eV_per_Å": 0.02, "triplet_above_the_closed_shell_at_this_structure_and_k_point_eV": 2.94, "nearest_and_most_shifted_atoms": {"columns": "atom, x, y and z (Å from the defect's middle), Bader charge (e), and initial-state shift (eV; Ga 2p and N 1s) from its own site in the perfect crystal, or for one of the defect's own atoms from its reference", "rows": ["Li1 0.000 0.000 0.000 +0.83 –", "N2 -1.662 -0.957 -0.659 -1.65 -1.86", "N3 0.001 1.919 -0.658 -1.65 -1.85", "N4 1.663 -0.960 -0.659 -1.65 -1.85", "N5 -0.003 -0.001 2.039 -1.65 -1.82", "Ga6 0.000 1.830 -2.540 +1.60 -0.95", "Ga7 -1.585 -0.913 -2.542 +1.60 -0.96", "Ga8 1.585 -0.914 -2.542 +1.60 -0.95", "Ga9 1.559 -0.902 2.570 +1.61 -0.95", "Ga10 -0.003 1.803 2.570 +1.61 -0.95", "Ga11 -1.565 -0.902 2.572 +1.61 -0.94", "Ga12 -1.587 -2.718 -0.006 +1.61 -0.96", "Ga13 -1.561 2.733 -0.006 +1.61 -0.96", "Ga14 1.563 2.734 -0.005 +1.61 -0.96", "Ga15 3.150 -0.016 -0.005 +1.61 -0.95", "Ga16 -3.150 -0.016 -0.006 +1.61 -0.95", "Ga17 1.589 -2.721 -0.007 +1.61 -0.96"]}, "primitive_cell_Å": ["3.1839 0.0000 0.0000", "-1.5920 2.7574 0.0000", "0.0000 0.0000 5.1846"], "supercell_matrix": [[3, -1, 1], [-2, -3, 2], [1, -2, -2]], "nearest_image_Å": 12.6}, "run_times": ["r²SCAN relaxation in VASP, with core levels and a triplet's single point (156 atoms): 1,032 s on 16 vCPUs (Intel Xeon).", "r²SCAN relaxation of the perfect cell in VASP, with core levels (156 atoms): 701 s on 16 vCPUs (AMD EPYC).", "r²SCAN single point in VASP, and its Bader charges in critic2, 2 runs (156 atoms): 462 to 605 s each on 16 vCPUs (AMD EPYC, Intel Xeon).", "r²SCAN single points without a core hole and with each, in VASP, from a semilocal warm-up, 3 runs (156 atoms): 970 to 1,432 s each on 16 vCPUs (AMD EPYC).", "HSE06 single point without a core hole, in VASP, from a semilocal warm-up, 2 runs (156 atoms): 2,561 to 3,015 s each on 16 vCPUs (AMD EPYC).", "HSE06 single point with a core hole, in VASP, from a semilocal warm-up, 4 runs (156 atoms): 1,786 to 2,741 s each on 16 vCPUs (AMD EPYC, Intel Xeon).", "PBEsol single points without a core hole and with each, in VASP, from a semilocal warm-up, 3 runs (156 atoms): 486 to 920 s each on 16 vCPUs (AMD EPYC).", "PBEsol single point without a core hole, in VASP, from a semilocal warm-up (156 atoms): 181 s on 16 vCPUs (Intel Xeon)."]}